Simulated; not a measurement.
{"formula": "Sc6SnSe4", "space_group": "Cmcm", "property": "Mössbauer parameters", "of": {"nucleus": "119Sn"}, "method": {"name": "r²SCAN", "program": "dft", "known_error": "In our tests its isomer shifts missed 27 measured ones by 0.12 mm/s on average, and its splittings were typically a quarter off, and too large for tin(II)."}, "notes": ["The parameters are for atoms at rest. Velocities are for the γ ray of 23.87 keV. The splitting has the sign of eQVzz, for the excited level's tabulated quadrupole moment Q of −132 mb (Stone, IAEA, INDC(NDS)-0833, 2021).", "The hyperfine field rests on the calculated magnetic order, leaves out its orbital and dipolar parts, and isn't given as a value. At Sb in Pd₂MnSb it was 15% too large (Phys. Rev. C 13, OSTI 7362589).", "The isomer shift is against CaSnO₃ or SnO₂, from the density at the nucleus by a straight line that is fitted to the measured shifts of 27 sites. How well it ranks similar crystals hasn't been tested.", "Spin–orbit coupling is left out, which can move the gradients at and beside Sn. In our tests it moved some heavy elements' by next to nothing, and Bi's in Bi₂Se₃ by over half.", "The gradients are those of the magnetic state, whose order, uneven filling of the orbitals or slight distortion can give a site a gradient or an asymmetry that the structure's symmetry forbids."], "caution": "The crystal's structure or ground state is in some doubt; see the notes after the results.", "structure": {"cell": {"a": 3.877, "b": 12.606, "c": 19.411}, "sites": [["Sc", "4a", 0, 0, 0], ["Sc", "4c", 0, 0.158, 0.25], ["Sc", "8f", 0, 0.2626, 0.6013], ["Sc", "8f", 0, 0.4534, 0.1647], ["Sn", "4c", 0, 0.8309, 0.25], ["Se", "8f", 0, 0.0897, 0.1231], ["Se", "8f", 0, 0.3587, 0.0388]], "relaxed_in": "r²SCAN", "starting_structure": "a calculated one from the Alexandria database"}, "values": {"sites": {"Sn": {"isomer_shift_mm_per_s": 1.75, "quadrupole_splitting_mm_per_s": 0.33, "Vzz_1e21_V_per_m2": -3.8, "asymmetry": 0.52, "Vzz_axis": "at 42° to its shortest bond (to Sc)", "contact_hyperfine_field_T": null}}}, "ground_state": {"method": "r²SCAN", "program": "dft", "energy_above_hull_meV_per_atom": 40, "magnetic_order": "antiferromagnetic", "kind_of_order_is_decided_in_this_method": false}, "notes_on_the_results": {"notes": ["At Sn the calculation gives a contact hyperfine field of size 8.6 T.", "By Löwdin's projections, Sn's valence shell holds 1.43 s and 3.53 p electrons, of which the p orbital along the axis of Vzz holds 1.14 electrons, and the two across it 1.19 each on average. These counts move charge from anions to cations, so they compare only between sites with like neighbours, and to about 0.03 electron. In our tests an imbalance of under 0.2 electron followed the gradient poorly. In a few test crystals an s electron was worth about +3.6 mm/s of shift, and a p electron −0.4.", "The remaining notes are on the crystal's structure and ground state.", "The magnetic order is undecided, since the lowest states are too close to rank with confidence. DFT often gives a metal weak moments that the real one lacks, so this one's may not be real.", "In its magnetic order, a distortion shifts atoms by up to 0.02 Å, which is averaged out in the structure that is given."]}, "run_times": {"this_property": ["r²SCAN single point with electric field gradients, 2 runs (44 atoms, spin-polarised): 12 min (80 k-points) and 22 min (112 k-points) on 16 vCPUs (Intel Xeon).", "r²SCAN single point (44 atoms, 162 k-points, spin-polarised): 24 min on 16 vCPUs (AMD EPYC).", "Together these used 15 vCPU-hours."]}}